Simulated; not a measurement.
{"formula": "Mg3ZnO4", "space_group": "Pmmm", "property": "point defect", "of": {"defect": "O vacancy", "site": ["O", "2s", 0.5, 0, 0.2447]}, "method": {"name": "r²SCAN supercell at one k-point, searched from several starting structures in PBEsol, corrected for its size, and set against HSE06's band edges", "program": "VASP 6.6.1, with our DFT code for the band edges and the permittivity, and pydefect 0.10.1 for the correction", "known_error": "Seven anion vacancies' levels were 0.6 eV from measured ones on average; formation energies were 0.5 eV off for Schottky and Frenkel pairs, nearly all in halides, and a like calculation of neutral oxygen vacancies was 0.8 eV off."}, "notes": ["The remaining notes are on the crystal's structure and ground state.", "The gap in r²SCAN is typically 20 to 30% too narrow, by our tests."], "caution": "Some of these results are doubtful; see the notes after them.", "values": {"host_band_gap_eV": 4.88, "stable_charges": [2, 1, 0], "further_charges_may_be_stable": true, "transition_levels": [{"charges": "+2/+1", "above_valence_band_eV": 2.35, "below_conduction_band_eV": 2.53}, {"charges": "+1/0", "above_valence_band_eV": 2.8, "below_conduction_band_eV": 2.08}], "formation_energy_with_fermi_level_at_valence_band_top_eV": {"+2": -2.41, "+1": -0.06, "0": 2.74}, "formation_energy_with_fermi_level_in_mid_gap_eV": 2.38, "growth_for_these_energies": {"favours_the_defect": "most", "chemical_potentials_from_elements_at_0_K_eV": {"O": -3.27}, "in_equilibrium_with": ["the phases into which the crystal would decompose, in its place", "elemental Zn", "solid ZnO from the Materials Project"]}, "opposite_growth": {"chemical_potentials_from_elements_at_0_K_eV": {"O": -1.1}, "in_equilibrium_with": ["the phases into which the crystal would decompose, in its place", "O₂ gas at 1000 K and 1 bar"], "adds_to_formation_energy_eV": 2.17}, "unpaired_electrons": {"+2": 0, "+1": 1, "0": 0}, "capture_of_a_carrier": {"charge_before": 2, "captures": "electron", "zero_phonon_line_eV": 2.53, "relaxation_energy_eV": 1.08, "mean_phonon_energy_meV": 59, "huang_rhys_factor": 18.4, "classical_barrier_to_nonradiative_capture_eV": 0.48, "emission_peak_if_radiative_eV": 1.44, "emission_width_at_300_K_eV": 0.66}}, "structure": {"cell": {"a": 2.988, "b": 4.219, "c": 5.968}, "sites": [["Mg", "1a", 0, 0, 0], ["Mg", "2t", 0.5, 0.5, 0.2501], ["Zn", "1c", 0, 0, 0.5], ["O", "1e", 0, 0.5, 0], ["O", "1g", 0, 0.5, 0.5], ["O", "2s", 0.5, 0, 0.2447]], "relaxed_in": "r²SCAN", "starting_structure": "a calculated one from the Alexandria database"}, "ground_state": {"method": "r²SCAN", "program": "our DFT code", "energy_above_hull_meV_per_atom": 23, "magnetic_order": "none"}, "notes_on_the_results": {"notes": ["Charges from +2 to 0 were calculated, in a supercell of 96 atoms whose images lie 10.3 Å apart. There, at one mean-value k-point, away from Γ, VASP relaxed eight defect structures with PBEsol, and then, with r²SCAN, the best at each charge that the defect held. A relaxation stops, often at its first step in the second functional, once it is predicted to gain under 4 meV more in the first or 8 meV in the second, and that gain is counted. One that runs out of steps may have up to 50 meV left. The size correction (after Kumagai and Oba) uses a static permittivity of 11.9 to 13.0 by axis. Of three sites it is on the one that is lowest at a charge of +2, by 0.20 and 0.73 eV in PBEsol. Its other charges were started only there, and on another site its levels may differ.", "Aligned by the mean electrostatic potential, HSE06's valence-band top lies 0.97 eV below r²SCAN's, and its conduction-band bottom 0.17 eV above r²SCAN's, whose gap is 3.74 eV with the supercell's settings. Unless it is said below, a deep level stays put while those edges move, so its depth changes by that edge's shift.", "At a charge of +2, its 4 nearest Mg (at first 2.10 Å away) move about 0.2 Å outwards, and its 2 nearest Zn (at first 2.13 Å away) move about 0.15 Å outwards. At a charge of +1, with one unpaired electron, its 4 nearest Mg (at first 2.10 Å away) move about 0.1 Å outwards, and its 2 nearest Zn (at first 2.13 Å away) move by under 0.05 Å on average. At a charge of 0, its 4 nearest Mg (at first 2.10 Å away) move about 0.1 Å outwards, and its 2 nearest Zn (at first 2.13 Å away) move about 0.25 Å inwards.", "These energies put the crystal 23 meV per atom above its competing phases of other formulas, which is within the functional's error, so it is taken as level with them, which narrows the chemical potentials' range or fixes them.", "At a charge of +2 the defect can capture an electron from the conduction-band bottom, which frees 2.53 eV. The atoms then move, by 2.0 amu^½ Å in mass-weighted distance, and give 1.08 eV to phonons, so the emission peaks at 1.44 eV. Of that relaxation, 0.41 eV is the correction for the cell's size, mostly for the ions' polarisation beyond it. The motion and its forces are only those within the cell. By the forces that set off that motion, the phonons' mean energy is 59 meV, and so the Huang–Rhys factor is 18. That makes the band 0.60 eV wide at half its height in the cold, and 0.66 eV at 300 K. The two states' parabolas cross 0.48 eV up, which is the classical barrier to capture without light. Any error in HSE06's gap passes into these energies. Stiff modes rule the phonons' mean energy, so the Huang–Rhys factor is a lower bound. In our tests in GaN, this method's emission peaks were 0.15 to 0.9 eV too low.", "No run was made at a negative charge, since the search stops where PBEsol shows no level of the defect's own for more electrons, so such a state isn't ruled out.", "O₂ is taken as no richer than at 1000 K and 1 bar, and all else is at 0 K. With the Fermi level less than 1.21 eV above the valence-band top its energy is below zero, so it would form until it had pushed the Fermi level back.", "HSE06 often makes so wide a gap too narrow, by a few tenths of an eV or, in the widest, by over 2 eV, so levels may lie further from one edge or both than is given, and one just inside the true gap may be missed. The edges' error also passes into the formation energies of charged states, and of those with a shallow or localised carrier.", "Another form of this crystal is 1 meV per atom lower, so this one may be unstable to a distortion that this supercell can't hold."]}, "run_times": {"this_property": ["Our DFT code, r²SCAN single point (8 atoms, 120 k-points): 6 s on 4 vCPUs (AMD EPYC).", "Our DFT code, HSE06 single point with band energies (8 atoms, 108 k-points, bands at 4 k-points): 30 s on 16 vCPUs (AMD EPYC).", "Our DFT code, r²SCAN single point with band energies (8 atoms, 256 k-points, bands at 4 k-points): 6 s on 4 vCPUs (AMD EPYC).", "Our DFT code, r²SCAN DFPT Γ-point phonons, permittivity and Born charges with their ground state (8 atoms, 120 k-points, further k-points of its own for the field's response): 13 s on 16 vCPUs (AMD EPYC).", "pydefect, finite-size charge corrections, 10 runs: 2 to 3 s each on 4 vCPUs, summing to 27 s.", "Its runs, timed or not, include those on the perfect crystal, and any on an element, but not those behind its hull of competing phases."]}}